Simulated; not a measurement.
{"formula": "Sr6YRh(BO3)6", "space_group": "R-3", "property": "point defect", "of": {"defect": "Y on Rh's site"}, "method": {"name": "r²SCAN supercell at one k-point, searched from several starting structures in PBEsol, corrected for its size, and set against HSE06's band edges", "program": "VASP 6.6.1, with our DFT code for the band edges and the permittivity, and pydefect 0.10.1 for the correction"}, "notes": ["Charges from +2 to −2 were calculated, in a supercell of 128 atoms whose images lie 12.2 Å apart. There, at one mean-value k-point, away from Γ, VASP relaxed 14 defect structures with PBEsol, and then, with r²SCAN, the best at each charge that the defect held. A relaxation stops, often at its first step in the second functional, once it is predicted to gain under 4 meV more in the first or 8 meV in the second, and that gain is counted. One that runs out of steps may have up to 50 meV left. The size correction (after Kumagai and Oba) uses a static permittivity of 10.1 to 10.3 by axis.", "An electron that might trap itself beside it wasn't sought. Only the nearest neighbours are listed, so longer bonds may be left out.", "The remaining notes are on the crystal's structure and ground state.", "In our tests on compounds of Rh, Ir, Pd, Pt or Au with oxygen or a halogen, the gap in r²SCAN was typically 30 to 50% narrower than HSE06's, which may itself be too wide."], "caution": "Some of these results are doubtful; see the notes after them.", "structure": {"cell": {"a": 12.231, "c": 9.116}, "sites": [["Sr", "18f", 0.0427, 0.4708, 0.3034], ["Y", "3a", 0, 0, 0], ["Rh", "3b", 0, 0, 0.5], ["B", "18f", 0.0562, 0.1928, 0.2408], ["O", "18f", 0.0071, 0.2631, 0.1873], ["O", "18f", 0.0322, 0.8726, 0.1534], ["O", "18f", 0.0419, 0.1631, 0.3895]], "relaxed_in": "r²SCAN", "starting_structure": "a calculated one from the Materials Cloud three-dimensional crystals database, as copied in the data set Massive Atomic Diversity"}, "values": {"stable_charges": null, "transition_levels": null, "formation_energy_with_fermi_level_at_valence_band_top_eV": null, "formation_energy_with_fermi_level_in_mid_gap_eV": null}, "ground_state": {"method": "r²SCAN", "program": "our DFT code", "energy_above_hull_meV_per_atom": 0, "magnetic_order": "none"}, "notes_on_the_results": {"notes": ["The band edges are HSE06's, by our DFT code, 4.4 eV apart. Aligned by the mean electrostatic potential, HSE06's valence-band top lies 1.10 eV below r²SCAN's, and its conduction-band bottom 0.54 eV above r²SCAN's, whose gap is 2.75 eV with the supercell's settings. Unless it is said below, a deep level stays put while those edges move, so its depth changes by that edge's shift.", "The defect's levels aren't settled, since at a charge of +2, +1, −1 and −2 a run didn't finish or didn't settle.", "The study goes on without counting those runs of the defect, so none of the numbers below is settled. That leaves no calculated state at a charge of +2 and −2, though one there may be stable. It may lie far lower, so any formation energy below may be far too high, and any charge beyond those that were calculated is a guess. As the Fermi level rises through the gap, the defect's charge goes from +1 to 0, then −1. (+1/0) lies 0.85 eV above the valence-band top and 3.54 eV below the conduction-band bottom: its hole traps itself on a single Rh (one with 6 O neighbours). That comes from the closed shell's own orbital, counted from the band edge, which avoids the self-interaction that spreads such a carrier. This level moves with that edge, so HSE06's shift is no part of its depth. This study doesn't try the perfect crystal, which may trap a hole as deeply by itself. (0/−1) lies 3.26 eV above the valence-band top and 1.14 eV below the conduction-band bottom.", "At a charge of 0, it has 6 O at 2.21 Å, where Rh had 6 O at 2.06 Å. At a charge of −1, with one unpaired electron and 84% of the atoms' spin on one Rh, it has 6 O at 2.20 Å, where Rh had 6 O at 2.06 Å. At a charge of +1 the defect has the trapped hole. 72% of its orbital is on one Rh, with 13% in all on two O nearby. The Rh's 6 bonds to O, of 2.06 Å, shorten by between 0.02 and 0.08 Å.", "Formation energy, not settled: 0.38 eV with the Fermi level in mid-gap (−0.47 eV at the valence-band top and −0.76 eV at the conduction-band bottom), under the conditions of growth that favour the defect most, with chemical potentials, counted from the elements at 0 K, of −7.22 eV for Y and 0.00 eV for Rh, in equilibrium with solid Sr₃(BO₃)₂ from the Materials Project and solid YBO₃ (structure by analogy). Under the conditions that favour it least, it costs 1.17 eV more. Where the energy is below zero, the defect would form until it had moved the Fermi level.", "At a charge of −1 the defect can capture a hole from the valence-band top, which frees 3.26 eV. Its luminescence isn't settled, since its levels aren't, so these numbers are only for information. The atoms then move, by 3.3 amu^½ Å in mass-weighted distance, and give 1.37 eV to phonons, so the emission peaks at 1.88 eV. Of that relaxation, 0.07 eV is the correction for the cell's size, mostly for the ions' polarisation beyond it. The motion and its forces are only those within the cell. By the forces that set off that motion, the phonons' mean energy is 60 meV, and so the Huang–Rhys factor is 23. That makes the band 0.68 eV wide at half its height in the cold, and 0.75 eV at 300 K. The two states' parabolas cross 0.64 eV up, which is the classical barrier to capture without light. Any error in HSE06's gap passes into these energies.", "At a charge of +2, +1, −1 and −2 at least one starting structure didn't settle, or rearranged the whole cell, and is left out."], "on_the_method": {"known_error": "This sort of defect wasn't checked systematically, but donors' levels deeper than 0.1 eV were 0.4 eV from measured ones on average, and anion vacancies' 0.6 eV; formation energies were 0.5 eV off for Schottky and Frenkel pairs, nearly all in halides, and a like calculation of neutral oxygen vacancies was 0.8 eV off."}}, "run_times": {"this_property": ["Our DFT code, r²SCAN single point (32 atoms, 3×3×3 k-mesh): 12 s on 4 vCPUs (AMD EPYC).", "Our DFT code, HSE06 single point with band energies (32 atoms, 3×3×3 k-mesh, bands at 2 k-points): 1.7 min on 16 vCPUs (AMD EPYC).", "Our DFT code, r²SCAN single point with band energies (32 atoms, 4×4×4 k-mesh, bands at 4 k-points): 8 s on 16 vCPUs (AMD EPYC).", "Our DFT code, r²SCAN DFPT Γ-point phonons, permittivity and Born charges with their ground state (32 atoms, 54 k-points, further k-points of its own for the field's response): 95 s on 16 vCPUs (AMD EPYC).", "pydefect, finite-size charge corrections, 9 runs: 2 to 3 s each on 4 vCPUs, summing to 19 s.", "Its runs, timed or not, include those on the perfect crystal, and any on an element, but not those behind its hull of competing phases."]}}